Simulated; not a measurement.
{"formula": "KPO2NH", "space_group": "R-3", "property": "effective masses", "method": {"name": "r²SCAN without spin–orbit coupling or phonons, as the bare bands' conductivity masses, averaged over each edge's carriers at 300 K", "program": "The DFT code and BoltzTraP2 26.3.1", "known_error": "We have no test on bands as narrow as its holes', whose masses depend strongly on the functional, and whose real carriers often hop as small polarons, while in our tests the electrons' masses of 12 semiconductors were 8% off HSE06's."}, "notes": ["A carrier's mass is the harmonic mean over directions.", "The distance to the next band is the least at one k-point, among the states within 0.1 eV of the edge.", "A density-of-states mass gives the effective density of states at 300 K, and can lie under the conductivity mass where a band isn't parabolic.", "Coordinates of k are in the reciprocal axes of the conventional cell.", "The remaining notes are on the crystal's structure and ground state.", "The gap in r²SCAN is typically 20 to 30% too narrow, by our tests."], "structure": {"cell": {"a": 12.641, "c": 10.174}, "sites": [["K", "18f", 0.0376, 0.2636, 0.0902], ["P", "18f", 0.0229, 0.1472, 0.6976], ["O", "18f", 0.029, 0.1749, 0.8411], ["O", "18f", 0.0392, 0.2437, 0.6], ["N", "18f", 0.0211, 0.1332, 0.3379], ["H", "18f", 0.0284, 0.1696, 0.43]], "relaxed_in": "r²SCAN", "starting_structure": "a calculated one from the Materials Project"}, "values": {"electron_mass_mₑ": 0.52, "electron_masses_by_direction_mₑ": {"in the ab plane": 0.53, "along c": 0.51}, "electron_density_of_states_mass_mₑ": 0.51, "effective_density_of_conduction_states_at_300_K_per_cm3": 9.3e+18, "conduction_bottom_at": "Γ", "distance_to_the_next_conduction_band_eV": 1.23, "hole_mass_mₑ": 29, "hole_masses_by_direction_mₑ": {"in the ab plane": 40, "along c": 19}, "hole_density_of_states_mass_mₑ": 24, "effective_density_of_valence_states_at_300_K_per_cm3": 3e+21, "valence_top_at": "near k = (0.3, 0.4, 0.5)", "distance_to_the_next_valence_band_eV": 0.0}, "ground_state": {"method": "r²SCAN", "program": "dft", "energy_above_hull_meV_per_atom": 0, "magnetic_order": "none"}, "run_times": {"this_property": ["r²SCAN single point with band energies, 5 runs (36 atoms, 3×3×3 k-mesh): from 10 s (bands at 23 k-points) to 44 s (bands at 320 k-points) on 16 vCPUs (AMD EPYC), summing to 2.3 min.", "r²SCAN single point with band energies (36 atoms, 3×3×3 k-mesh, bands at 1 k-point): 14 s on 4 vCPUs (AMD EPYC).", "BoltzTraP2, band interpolation and Boltzmann transport (36 atoms, 6 bands, 216 irreducible k-points): 4 s on 4 vCPUs (AMD EPYC).", "Together these used 38 vCPU-minutes."]}}